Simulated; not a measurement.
{"layers_of": "PhEt", "formula": "C8H10", "series": "Only the coverage changes.", "abbreviations": {"PhEt": "ethylbenzene, C8H10"}, "face": "Mo(110)", "about": "Part of a network of reactions for the thermal atomic layer deposition of Mo on itself. The slab was cut from the crystal at rev-vdW-DF2's lattice (a = 3.149 Å), and is 6.7 Å thick, with its lowest 50% of atoms held. In rev-vdW-DF2's tests of this slab with Cl, CO and an adatom, a finer k-mesh than the energies' moved an energy of adsorption by up to 0.03 eV (1.5%), a wider cell (where the site was the same) by 0.02 eV (0.8%), and more held layers by 0.02 eV (0.9%), where the percentages are of those energies' mean size. ", "method": "Plane-wave PAW DFT in our DFT code. rev-vdW-DF2 made the structures and vibrations, from starts that learned potentials proposed, and r²SCAN+rVV10, optB88-vdW and RPBE are single points on those structures. optB88-vdW is close kin to rev-vdW-DF2, so their agreement shows little. RPBE has no dispersion, so it binds large fragments too weakly, to the slab and to each other. A star marks what is adsorbed. Energies are electronic, with no zero-point energy unless they say so. PET-MAD ran with D3 dispersion. The slab is Mo100, with its lowest 50 atoms held, in a cell of 1.75 nm² by 27.5 Å, with a dipole correction. Its k-mesh is 2×2 shifted for structures and 3×3 for energies, which are extrapolated from a Gaussian smearing of 0.2 eV. Each energy had a search for lower electronic states. rev-vdW-DF2's also tested for a magnet, and the other methods have spin only where it found one. Each layer is the lowest that was found with every copy whole and touching the slab, and with no atom of the slab over about 1.8 Å from its site. It has to repeat with the cell, so an order that doesn't fit is missed. Copies may not come within bonding distance, of about 1.25 single bonds, except by metal, Si or B atoms, or as bare P. Nothing here tests a layer against breaking up, or against a compound of the film. The cell holds only a few copies, and some counts can't pack evenly in it. So where the binding jumps, and by how much, depends on the cell as well as on the ligand. ", "known_errors": ["Against 9 binding energies of H, O and small molecules on Ru, Rh and Ir, derived from measurements, the mean absolute error was 0.33 eV (29% of the mean size) in rev-vdW-DF2, 0.49 (43%) in r²SCAN+rVV10, 0.33 (29%) in optB88-vdW and 0.29 (25%) in RPBE. In rev-vdW-DF2, all of them were too strong. RPBE's error is mostly that of NH₃ and two alkanes, which it binds too weakly or not at all. In rev-vdW-DF2, 7 differences between them of over 0.2 eV (0.61 on average) were 25% off, and 100% had the right sign. So rev-vdW-DF2 missed our pass mark (0.2 eV and 25%, with differences under 50% off and 85% right in sign). Trends between faces are barely tested. No measured case had a halogen, a precursor or a large ligand, or was on Mo or a compound.", "Against the 7 densest layers seen in vacuum on Ru and Rh, the mean absolute error was 0.10 of a layer (17% of the mean size) in rev-vdW-DF2, 0.14 (23%) in r²SCAN+rVV10, 0.10 (17%) in optB88-vdW and 0.08 (14%) in RPBE. Ours end where one more molecule binds by under 30 kT, partly at assumed temperatures, and Cl's and Br's were 56% and 31% too dense in rev-vdW-DF2, though slow sticking may limit the measured ones. Against 2 measured falls of binding with coverage on Ru, the mean absolute error was 0.18 eV (41% of the mean size) in rev-vdW-DF2, 0.15 (34%) in r²SCAN+rVV10, 0.18 (40%) in optB88-vdW and 0.07 (16%) in RPBE. So rev-vdW-DF2 met our pass mark (20% in the layers, and 0.2 eV and 50% in the falls). No measured case was of a large ligand, or on Mo or a compound.", "For 42 random fragments and faces, a search twice as long from another seed differed by 0.010 eV a copy on average over 216 counts (4% of their mean change with coverage), and 0.24 at worst, where no atom of the slab had moved by over 0.8 Å. Where one had, it was 0.037 eV a copy on average over 69 counts (11% of their mean change with coverage), and 0.23 at worst.", "In 54 random cases with no spin in the narrower cells, VASP's r²SCAN+rVV10 gave the changes in a copy's mean energy with coverage within 0.011 eV of this program's on average (2.4% of their mean size), and 0.05 eV at worst."], "search": "At each count the learned potential PET-MAD began 80 to 96 relaxations, of ordered and random arrangements and of changes to the lowest. Another learned potential also ranked the lowest, with short anneals. DFT relaxed up to 5 of each count, and a lower one may exist.", "reaction": "PhEt(g) → PhEt*", "how_to_read": "A further copy's energy is the mean for those added since the row before. Structures have z from the clean slab's highest atom, and leave out H. Distances between copies leave out H.", "clean_face_in_rev-vdW-DF2": {"sides_Å": [[13.63, 0.0], [-4.54, 12.85]], "repeats_of_its_smallest_cell": 25, "work_function_eV": 4.84, "highest_atoms_Å": "Mo 0.00 0.00 -2.14; Mo -0.91 2.57 -2.14; Mo -1.82 5.14 -2.14; Mo -2.73 7.71 -2.14; Mo -3.64 10.28 -2.14; Mo 2.73 0.00 -2.14; Mo 1.82 2.57 -2.14; Mo 0.91 5.14 -2.14; Mo 0.00 7.71 -2.14; Mo -0.91 10.28 -2.14; Mo 5.45 0.00 -2.14; Mo 4.54 2.57 -2.14; Mo 3.64 5.14 -2.14; Mo 2.73 7.71 -2.14; Mo 1.82 10.28 -2.14; Mo 8.18 0.00 -2.14; Mo 7.27 2.57 -2.14; Mo 6.36 5.14 -2.14; Mo 5.45 7.71 -2.14; Mo 4.54 10.28 -2.14; Mo 10.91 0.00 -2.14; Mo 10.00 2.57 -2.14; Mo 9.09 5.14 -2.14; Mo 8.18 7.71 -2.14; Mo 7.27 10.28 -2.14; Mo 0.91 1.29 0.00; Mo 0.00 3.86 0.00; Mo -0.91 6.43 0.00; Mo -1.82 9.00 0.00; Mo -2.73 11.57 0.00; Mo 3.64 1.29 0.00; Mo 2.73 3.86 0.00; Mo 1.82 6.43 0.00; Mo 0.91 9.00 0.00; Mo 0.00 11.57 0.00; Mo 6.36 1.29 0.00; Mo 5.45 3.86 0.00; Mo 4.54 6.43 0.00; Mo 3.64 9.00 0.00; Mo 2.73 11.57 0.00; Mo 9.09 1.29 0.00; Mo 8.18 3.86 0.00; Mo 7.27 6.43 0.00; Mo 6.36 9.00 0.00; Mo 5.45 11.57 0.00; Mo 11.82 1.29 0.00; Mo 10.91 3.86 0.00; Mo 10.00 6.43 0.00; Mo 9.09 9.00 0.00; Mo 8.18 11.57 0.00"}, "layers": [{"copies": 1, "per_nm²": 0.6, "each_further_copy_eV": {"rev-vdW-DF2": -2.73, "r²SCAN+rVV10": -3.02, "optB88-vdW": -2.56, "RPBE": -0.88, "range": "2.14 eV, 93% of their mean size (0.46 eV without RPBE)", "signs": "agree"}, "in_rev-vdW-DF2": {"copies_by_their_bonds": {"C to 1 Mo (×3); C to 2 Mo (×2); C to 3 Mo": 1}, "bonds_to_the_slab_Å": {"C–Mo": "2.20 to 2.67"}, "mean_bader_charge_e": -0.91, "work_function_eV": 4.28, "largest_move_of_a_slab_atom_Å": 0.15, "structure_Å": "C -1.11 11.72 4.54; C -1.22 11.37 3.04; C -0.01 11.84 2.26; C 1.19 11.04 2.23; C 2.52 11.64 2.34; C 2.62 13.08 2.32; C 1.46 13.91 2.27; C 0.18 13.27 1.98"}}, {"copies": 2, "per_nm²": 1.1, "each_further_copy_eV": {"rev-vdW-DF2": -2.66, "r²SCAN+rVV10": -2.94, "optB88-vdW": -2.5, "RPBE": -0.75, "range": "2.19 eV, 99% of their mean size (0.44 eV without RPBE)", "signs": "agree"}, "mean_of_all_copies_eV": {"rev-vdW-DF2": -2.69, "r²SCAN+rVV10": -2.98, "optB88-vdW": -2.53, "RPBE": -0.82}, "in_rev-vdW-DF2": {"copies_by_their_bonds": {"C to 1 Mo (×3); C to 2 Mo (×2); C to 3 Mo": 2}, "bonds_to_the_slab_Å": {"C–Mo": "2.19 to 2.66"}, "to_the_nearest_other_copy_Å": "3.88", "mean_bader_charge_e": -0.98, "work_function_eV": 3.9, "largest_move_of_a_slab_atom_Å": 0.15, "structure_Å": "C -1.03 11.74 4.58; C -1.18 11.41 3.09; C 0.01 11.86 2.27; C 1.21 11.06 2.23; C 2.53 11.65 2.33; C 2.65 13.10 2.30; C 1.49 13.93 2.26; C 0.20 13.29 1.98; C 11.02 6.26 4.58; C 11.18 6.59 3.09; C 9.99 6.14 2.27; C 9.80 4.71 1.98; C 8.51 4.06 2.26; C 7.35 4.90 2.30; C 7.46 6.34 2.33; C 8.79 6.94 2.23"}}, {"copies": 3, "per_nm²": 1.7, "each_further_copy_eV": {"rev-vdW-DF2": -2.51, "r²SCAN+rVV10": -2.78, "optB88-vdW": -2.38, "RPBE": -0.51, "range": "2.27 eV, 111% of their mean size (0.40 eV without RPBE)", "signs": "agree"}, "mean_of_all_copies_eV": {"rev-vdW-DF2": -2.63, "r²SCAN+rVV10": -2.92, "optB88-vdW": -2.48, "RPBE": -0.71}, "in_rev-vdW-DF2": {"copies_by_their_bonds": {"C to 1 Mo (×3); C to 2 Mo (×2); C to 3 Mo": 3}, "bonds_to_the_slab_Å": {"C–Mo": "2.19 to 2.67"}, "to_the_nearest_other_copy_Å": "3.98 to 4.00", "mean_bader_charge_e": -1.03, "work_function_eV": 3.58, "largest_move_of_a_slab_atom_Å": 0.17, "structure_Å": "C 11.26 2.27 4.55; C 11.63 2.47 3.07; C 11.57 1.19 2.27; C 10.27 0.55 1.99; C 10.08 -0.87 2.27; C 11.24 -1.71 2.30; C 12.57 -1.14 2.34; C 12.71 0.31 2.25; C 4.33 4.07 4.55; C 4.26 3.66 3.07; C 5.46 4.14 2.28; C 5.63 5.57 1.99; C 6.91 6.23 2.28; C 8.08 5.41 2.30; C 7.99 3.96 2.35; C 6.67 3.35 2.26; C 0.41 9.88 4.59; C 0.67 10.16 3.11; C 0.63 8.91 2.27; C -0.66 8.25 1.99; C -0.83 6.82 2.28; C 0.34 6.00 2.31; C 1.67 6.59 2.34; C 1.79 8.04 2.23"}}, {"copies": 4, "per_nm²": 2.3, "each_further_copy_eV": {"rev-vdW-DF2": -2.14, "r²SCAN+rVV10": -2.42, "optB88-vdW": -2.01, "RPBE": 0.43, "range": "2.85 eV, 163% of their mean size (0.41 eV without RPBE)", "signs": "differ, but only by RPBE's"}, "mean_of_all_copies_eV": {"rev-vdW-DF2": -2.51, "r²SCAN+rVV10": -2.79, "optB88-vdW": -2.36, "RPBE": -0.43}, "in_rev-vdW-DF2": {"copies_by_their_bonds": {"C to 1 Mo (×4); C to 2 Mo; C to 3 Mo; H to 1 Mo": 1, "C to 1 Mo (×3); C to 2 Mo (×2); C to 3 Mo": 1, "C to 1 Mo (×3); C to 2 Mo (×3)": 1, "C to 1 Mo (×2); C to 2 Mo (×4)": 1}, "bonds_to_the_slab_Å": {"C–Mo": "2.16 to 2.67", "H–Mo": "2.16"}, "to_the_nearest_other_copy_Å": "3.33 to 3.42", "mean_bader_charge_e": -1.09, "work_function_eV": 3.38, "largest_move_of_a_slab_atom_Å": 0.16, "structure_Å": "C 7.65 3.56 4.22; C 8.28 3.26 2.85; C 8.05 1.86 2.35; C 6.69 1.33 2.31; C 6.50 -0.11 2.24; C 7.61 -1.02 2.25; C 8.93 -0.43 1.99; C 9.15 0.97 2.31; C -2.49 9.22 4.73; C -2.81 9.46 3.25; C -1.79 8.84 2.31; C -0.45 9.42 2.24; C 0.75 8.63 2.28; C 0.61 7.19 2.06; C -0.68 6.55 2.27; C -1.86 7.38 2.13; C -0.24 1.24 4.58; C -0.36 0.98 3.07; C 0.82 1.50 2.29; C 0.96 2.93 2.01; C 2.23 3.62 2.25; C 3.42 2.82 2.27; C 3.36 1.37 2.32; C 2.04 0.74 2.22; C 6.94 9.39 4.77; C 7.03 9.84 3.30; C 6.34 8.88 2.36; C 4.91 8.97 2.17; C 4.06 7.78 2.17; C 4.66 6.48 2.32; C 6.08 6.37 2.18; C 6.92 7.56 2.16"}}, {"copies": 5, "per_nm²": 2.9, "each_further_copy_eV": {"rev-vdW-DF2": 0.49, "r²SCAN+rVV10": 0.38, "optB88-vdW": 0.43, "RPBE": 2.41, "range": "2.03 eV, 219% of their mean size (0.11 eV without RPBE)", "signs": "agree"}, "mean_of_all_copies_eV": {"rev-vdW-DF2": -1.91, "r²SCAN+rVV10": -2.16, "optB88-vdW": -1.8, "RPBE": 0.14}, "in_rev-vdW-DF2": {"copies_by_their_bonds": {"C to 1 Mo; C to 2 Mo; H to 1 Mo": 1, "C to 1 Mo (×3); C to 2 Mo; C to 3 Mo": 1, "C to 1 Mo (×3); C to 2 Mo (×2); C to 3 Mo": 1, "C to 1 Mo (×3); C to 2 Mo (×3)": 1, "C to 1 Mo (×2); C to 2 Mo (×4)": 1}, "bonds_to_the_slab_Å": {"C–Mo": "2.13 to 2.67", "H–Mo": "1.95"}, "to_the_nearest_other_copy_Å": "3.05 to 3.30", "mean_bader_charge_e": -0.97, "work_function_eV": 3.25, "largest_move_of_a_slab_atom_Å": 0.16, "structure_Å": "C 11.20 4.65 6.99; C 11.91 5.19 5.74; C 11.14 4.92 4.48; C 9.97 5.64 4.16; C 9.22 5.36 3.03; C 9.56 4.29 2.12; C 10.74 3.55 2.48; C 11.50 3.88 3.62; C 7.37 1.88 5.24; C 7.84 2.54 3.93; C 7.81 1.53 2.82; C 6.52 1.10 2.37; C 6.34 -0.33 2.05; C 7.49 -1.21 2.16; C 8.78 -0.54 1.89; C 8.96 0.81 2.46; C -2.37 9.36 4.73; C -2.74 9.50 3.25; C -1.72 8.89 2.32; C -0.39 9.49 2.24; C 0.82 8.72 2.27; C 0.71 7.28 2.02; C -0.57 6.62 2.23; C -1.75 7.43 2.16; C -0.04 0.89 4.60; C -0.31 0.81 3.09; C 0.80 1.42 2.26; C 0.93 2.86 2.03; C 2.21 3.55 2.26; C 3.39 2.75 2.29; C 3.34 1.29 2.30; C 2.03 0.66 2.12; C 6.94 9.43 4.74; C 7.03 9.87 3.27; C 6.32 8.91 2.34; C 4.88 9.00 2.17; C 4.05 7.80 2.18; C 4.65 6.50 2.32; C 6.08 6.40 2.15; C 6.90 7.61 2.12"}}, {"copies": 6, "per_nm²": 3.4, "each_further_copy_eV": {"rev-vdW-DF2": 1.23, "r²SCAN+rVV10": 1.08, "optB88-vdW": 1.13, "RPBE": 3.25, "range": "2.17 eV, 130% of their mean size (0.15 eV without RPBE)", "signs": "agree"}, "mean_of_all_copies_eV": {"rev-vdW-DF2": -1.39, "r²SCAN+rVV10": -1.62, "optB88-vdW": -1.31, "RPBE": 0.66}, "in_rev-vdW-DF2": {"copies_by_their_bonds": {"C to 1 Mo (×3); C to 2 Mo; C to 3 Mo": 2, "C to 1 Mo (×3); C to 3 Mo (×2)": 1, "C to 2 Mo (×2); H to 1 Mo (×2)": 1, "C to 2 Mo; C to 3 Mo; H to 1 Mo (×2)": 1, "C to 1 Mo (×2); C to 3 Mo; H to 1 Mo (×2)": 1}, "bonds_to_the_slab_Å": {"C–Mo": "2.12 to 2.69", "H–Mo": "1.98 to 2.17"}, "to_the_nearest_other_copy_Å": "3.02 to 3.36", "mean_bader_charge_e": -0.91, "work_function_eV": 3.18, "largest_move_of_a_slab_atom_Å": 0.19, "structure_Å": "C 5.10 -0.57 5.13; C 5.63 -0.11 3.76; C 5.62 -1.24 2.76; C 4.37 -1.77 2.35; C 4.33 -3.18 1.89; C 5.51 -4.02 2.12; C 6.78 -3.29 1.94; C 6.83 -1.91 2.44; C 9.63 0.51 6.73; C 10.53 0.96 5.57; C 9.79 1.06 4.27; C 8.91 2.17 4.03; C 8.10 2.20 2.93; C 8.04 1.14 1.95; C 9.14 0.13 2.06; C 9.90 0.11 3.28; C 1.40 1.46 6.40; C 1.78 2.14 5.08; C 1.09 1.51 3.90; C -0.28 1.80 3.63; C -0.97 1.14 2.63; C -0.36 0.11 1.81; C 1.11 -0.05 1.96; C 1.75 0.61 3.08; C 5.98 4.97 5.00; C 6.26 5.49 3.58; C 5.15 5.09 2.64; C 4.08 5.99 2.38; C 2.78 5.42 1.96; C 2.54 3.99 2.16; C 3.70 3.14 2.02; C 5.03 3.69 2.34; C -2.47 7.15 5.17; C -1.99 7.72 3.82; C -2.13 6.66 2.75; C -3.46 6.23 2.39; C -3.64 4.80 2.04; C -2.52 3.90 2.16; C -1.21 4.52 1.89; C -1.01 5.90 2.39; C 5.19 8.94 5.81; C 5.07 9.74 4.50; C 6.31 9.60 3.64; C 6.29 8.74 2.54; C 7.52 8.24 1.90; C 8.72 8.98 2.34; C 8.69 9.91 3.38; C 7.51 10.21 4.05"}}], "denser_layers": "The search stopped once further copies bound over 3.5 eV more weakly than a lone one on PET-MAD. Beyond 4 in the cell further copies are unbound against PhEt(g) in every method, so those rows are forced packings. A real layer may saturate well before that.", "lower_structures": ["In rev-vdW-DF2, with 6 in the cell, a start in which a copy rose out of contact with the slab ended 0.28 eV a cell lower, so that layer is at best metastable."], "whether_the_methods_agree_on_further_copies": {"margin_eV": 0.05, "on_each_member's_sign": {"agree": 5, "disagree": 1}, "on_each_pair's_order": {"agree": 15, "disagree": 0}}, "run_times": ["a search for a fragment's layers with the learned potential PET-MAD (226 atoms): 3,383 s on 16 vCPUs (AMD EPYC).", "anneals by molecular dynamics, and relaxations with a learned potential, and not DFT, 6 runs (118 to 208 atoms): 85 to 165 s each on one shared H100.", "relaxations with a learned potential, and not DFT, 6 runs (118 to 208 atoms): 2 to 4 s each on one shared H100.", "rev-vdW-DF2 relaxation of a slab in our DFT code, 27 runs (100 to 208 atoms): 78 to 1,630 s each on 16 vCPUs (AMD EPYC).", "a run of our DFT code that needed more memory, 5 runs (118 to 190 atoms): 182 to 288 s each on 16 vCPUs (AMD EPYC).", "rev-vdW-DF2 single point on a slab in our DFT code, with a search for lower electronic states, 6 runs (118 to 208 atoms): 259 to 433 s each on 32 vCPUs (AMD EPYC, Intel Xeon).", "r²SCAN+rVV10 single point on a slab in our DFT code, with a search for lower electronic states, 6 runs (100 to 190 atoms): 276 to 358 s each on 16 vCPUs (AMD EPYC).", "optB88-vdW single point on a slab in our DFT code, with a search for lower electronic states, 6 runs (100 to 190 atoms): 82 to 136 s each on 16 vCPUs (AMD EPYC).", "RPBE single point on a slab in our DFT code, with a search for lower electronic states, 6 runs (100 to 190 atoms): 75 to 135 s each on 16 vCPUs (AMD EPYC).", "rev-vdW-DF2 single point on a slab in our DFT code, with a search for lower electronic states, 2 runs (100 atoms): 46 to 698 s each on 16 vCPUs (AMD EPYC).", "r²SCAN+rVV10 single point on a slab in our DFT code, with a search for lower electronic states (208 atoms): 190 s on 32 vCPUs (AMD EPYC).", "optB88-vdW single point on a slab in our DFT code, with a search for lower electronic states (208 atoms): 109 s on 32 vCPUs (AMD EPYC).", "RPBE single point on a slab in our DFT code, with a search for lower electronic states (208 atoms): 63 s on 32 vCPUs (AMD EPYC)."]}